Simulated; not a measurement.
{"material": "amorphous Ta₂O₅", "defect": "interstitial Cl", "method": "These results are calculated by density functional theory, in the hybrid HSE06 unless a key names another functional. The film is modelled by 6 periodic cells, with no surface, which were chosen from 8 for a low energy and a wide gap. First the learned potential PET-MAD-S 1.6 quenched them from the melt at about 70 K/ps, with springs to keep hot anions from pairing. r²SCAN then aged each by keeping whichever of over 100 local disturbances lowered it, and r²SCAN+rVV10 relaxed it to zero stress. Plain r²SCAN then relaxed its atoms once more. Each site is a random hollow of a cell. The film only relaxes about the defect, and isn't melted or annealed with it, so an impurity that was there during growth may be bonded otherwise. The search can move the defect by a bond or more, and to another place at each charge. Our plane-wave PAW DFT code relaxed each charge at fixed volume and spin, first in r²SCAN (500 eV) from distorted starts and from the neighbouring charges' structures, and then in HSE06 (450 eV) from the best of those, at Γ. Spin–orbit coupling and zero-point motion are left out. Charged cells have Kumagai and Oba's correction, and vertical levels that of Gake et al., both in our own code, with the film's dielectric constants from perturbation theory in r²SCAN, at Γ in one to three of its cells.", "known_error": "In our tests, mostly on vacancies, H and main-group guests in oxides and nitrides, a site's thermodynamic level in HSE06 moved by 0.05 eV in VASP at the same structures (root mean square), by 0.2 in a cell four times as large, and by 0.2 with 60% more starts, which moved a mean of six sites by 0.1. Most hardly moved, and a few by 1 eV or more. Those starts moved HSE06's vertical levels by 0.4 eV, and formation energies in both HSE06 and r²SCAN by 0.2, apart from two sites in Si₃N₄. Where we compared them, HSE06's gaps of such cells lay from about 1.5 eV under measured ones (SiO₂ and AlN) to about 1 over (Nb₂O₅), so whether a level near an edge is in a real film's gap isn't settled.", "check_against_measurements": "In HSE06, eleven vertical levels in amorphous oxides were 0.9 eV from measured absorption, photoemission and detrapping energies (root mean square), which misses our bar of 0.6, though an absorption also has the attraction that these leave out. The error in a change was 1.2 eV, against 2.1 for predicting none. HSE06's thermodynamic levels in two silicate glasses failed against redox potentials in melts: under 80% of pairs were in order, and changes were worse than predicting none. A melt compensates each charge and these cells don't, and the errors follow the defect's charge, by about 1 eV for each unit.", "definitions": "A level is the Fermi level at which two relaxed charges are equal in energy, whatever barrier lies between them. A vertical level keeps the atoms of its first charge, and has no attraction between electron and hole. Each method's edges are its own highest filled and lowest empty levels of the same cell with nothing added. They can be tail states, and they and the film's own traps can lie on the miscoordinated atoms that a fast quench leaves. U is the level at which a charge gains an electron less that at which it loses one. It is given only at sites where every carrier is on or beside the defect, so its mean needn't be the difference of the mean levels. A carrier counts as spread if under about half of it lies in a sphere of 15 atoms' volume. So small a cell can't hold a shallow, hydrogen-like state. A state with no unpaired electron is spin-restricted. Each method has its own state of each charge, which is the lowest that it found, except that one with a spread carrier has to be 0.7 eV lower to count, and one with a carrier trapped elsewhere 0.5 eV. Charges that weren't tried can be lower, as the film itself can trap further carriers. A bond is any contact within 0.45 Å of the covalent radii's sum that no third atom bridges at over 80°. Formation energies have the Fermi level at the method's own valence edge, and exchange atoms with Cl₂ molecules. They leave out what the glass itself gained, where undoing the defect shows a gain.", "charges_tried": ["+1", "0", "−1"], "sites": 6, "levels": [{"charges": "+1/0", "above_valence_edge_in_hse06_ev": {"mean": 2.66, "standard_deviation": 0.33, "sites": 6}, "below_conduction_edge_in_hse06_ev": {"mean": 2.23, "standard_deviation": 0.3, "sites": 6}, "above_valence_edge_by_site_in_hse06_ev": [2.14, 2.96, 2.38, 2.95, 2.65, 2.84], "above_valence_edge_in_r2scan_ev": {"mean": 1.68, "standard_deviation": 0.31, "sites": 6}}, {"charges": "0/−1", "above_valence_edge_in_hse06_ev": {"mean": 1.52, "standard_deviation": 0.25, "sites": 6}, "below_conduction_edge_in_hse06_ev": {"mean": 3.36, "standard_deviation": 0.26, "sites": 6}, "above_valence_edge_by_site_in_hse06_ev": [1.63, 1.09, 1.45, 1.48, 1.67, 1.82], "above_valence_edge_in_r2scan_ev": {"mean": 0.82, "standard_deviation": 0.22, "sites": 6}}, {"charges": "+1/−1", "above_valence_edge_in_hse06_ev": {"mean": 2.09, "standard_deviation": 0.18, "sites": 6}, "below_conduction_edge_in_hse06_ev": {"mean": 2.8, "standard_deviation": 0.14, "sites": 6}, "above_valence_edge_by_site_in_hse06_ev": [1.89, 2.03, 1.91, 2.22, 2.16, 2.33], "above_valence_edge_in_r2scan_ev": {"mean": 1.25, "standard_deviation": 0.15, "sites": 6}}], "vertical_levels": [{"from_charge": "0", "to_charge": "+1", "above_valence_edge_in_hse06_ev": {"mean": -0.08, "standard_deviation": 0.26, "sites": 5}, "below_conduction_edge_in_hse06_ev": {"mean": 4.96, "standard_deviation": 0.29, "sites": 5}, "above_valence_edge_by_site_in_hse06_ev": [-0.32, -0.03, -0.2, -0.2, null, 0.35], "notes_on_hse06": ["At 4 of the 6 sites it lies within the valence band.", "At 1 of the 6 sites there is no value, as a carrier lay away from the defect, the orbital nearest the gap wasn't the defect's, the changed state wasn't found on it, or a calculation failed. The mean leaves such sites out."]}, {"from_charge": "0", "to_charge": "−1", "above_valence_edge_in_hse06_ev": {"mean": 3.49, "standard_deviation": 0.18, "sites": 6}, "below_conduction_edge_in_hse06_ev": {"mean": 1.39, "standard_deviation": 0.15, "sites": 6}, "above_valence_edge_by_site_in_hse06_ev": [3.31, 3.38, 3.32, 3.58, 3.73, 3.63]}, {"from_charge": "−1", "to_charge": "0", "above_valence_edge_in_hse06_ev": {"mean": 0.25, "standard_deviation": 0.2, "sites": 6}, "below_conduction_edge_in_hse06_ev": {"mean": 4.63, "standard_deviation": 0.23, "sites": 6}, "above_valence_edge_by_site_in_hse06_ev": [0.32, 0.02, 0.15, 0.07, 0.48, 0.47]}], "u_by_charge_in_hse06_ev": {"0": {"mean": -1.13, "standard_deviation": 0.47, "sites": 6}}, "states_in_hse06": [{"charge": "+1", "sites_by_where_its_carriers_lie": {"on or beside the defect": 6}, "sites_where_it_is_the_lowest_of_the_charges_tried_somewhere_in_the_gap": 6, "sites_by_unpaired_electrons": {"0": 6}, "sites_with_a_new_bond_between_anions": {"Cl–O": 6}, "bonds_of_the_added_Cl": {"O": {"mean_number": 1.0, "mean_length_angstrom": 1.66}, "Ta": {"mean_number": 0.3, "mean_length_angstrom": 2.62}}, "formation_energy_in_hse06_ev": {"mean": -1.06, "standard_deviation": 0.45, "sites": 6}, "formation_energy_in_r2scan_ev": {"mean": -0.53, "standard_deviation": 0.42, "sites": 6}}, {"charge": "0", "sites_by_where_its_carriers_lie": {"on or beside the defect": 6}, "sites_where_it_is_the_lowest_of_the_charges_tried_somewhere_in_the_gap": 0, "sites_by_unpaired_electrons": {"1": 6}, "sites_by_element_with_most_spin": {"Cl": 5, "O": 1}, "spin_on_the_added_Cl_where_the_state_has_unpaired_electrons": {"mean": 0.61, "standard_deviation": 0.16, "sites": 6}, "bonds_of_the_added_Cl": {"Ta": {"mean_number": 0.8, "mean_length_angstrom": 2.74}}, "formation_energy_in_hse06_ev": {"mean": 1.59, "standard_deviation": 0.32, "sites": 6}, "formation_energy_in_r2scan_ev": {"mean": 1.15, "standard_deviation": 0.29, "sites": 6}}, {"charge": "−1", "sites_where_it_is_the_lowest_of_the_charges_tried_somewhere_in_the_gap": 6, "sites_by_unpaired_electrons": {"0": 6}, "bonds_of_the_added_Cl": {"Ta": {"mean_number": 1.7, "mean_length_angstrom": 2.61}}, "formation_energy_in_hse06_ev": {"mean": 3.12, "standard_deviation": 0.28, "sites": 6}, "formation_energy_in_r2scan_ev": {"mean": 1.96, "standard_deviation": 0.24, "sites": 6}}], "film": {"cells": 6, "atoms_in_a_cell": {"O": 75, "Ta": 30}, "atoms_of_all_its_cells_by_number_of_bonds_in_r2scan": {"O": {"2": 305, "3": 144, "4": 1}, "Ta": {"4": 2, "5": 50, "6": 109, "7": 18, "8": 1}}, "density_in_r2scan_rvv10_g_per_cm3": 7.66, "static_dielectric_constant_in_r2scan": 22.49, "electronic_dielectric_constant_in_r2scan": 4.44, "gap_in_hse06_ev": 4.88, "gap_in_r2scan_ev": 3.78, "cells_found_to_trap_one_hole_stably_with_nothing_added_in_hse06": "6 of 6", "level_of_that_hole_above_valence_edge_in_hse06_ev": {"mean": 1.01, "standard_deviation": 0.08, "sites": 6}, "cells_found_to_trap_one_electron_stably_with_nothing_added_in_hse06": "6 of 6", "level_of_that_electron_above_valence_edge_in_hse06_ev": {"mean": 4.6, "standard_deviation": 0.14, "sites": 6}}, "run_times": ["a batch of r²SCAN relaxations in our DFT code, 118 runs (105 to 106 atoms): 13 to 885 s each on 16 vCPUs (AMD EPYC, Intel Xeon).", "a batch of HSE06 relaxations in our DFT code, 35 runs (2 to 106 atoms): 10 to 433 s each on 16 vCPUs (AMD EPYC, Intel Xeon).", "a batch of HSE06 single points in our DFT code, 6 runs (106 atoms): 188 to 4,129 s each on 16 vCPUs (AMD EPYC)."]}